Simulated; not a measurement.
{"title": "On α-PdCl₂(110), one Pd atom takes 1 OCH₃ in exchange for the surface's halide", "sort": "ligand exchange", "process": "A model of a step in thermal atomic layer etching. Materials and reagents are varied systematically, so this pair needn't be a known or workable etch.", "surface": "α-PdCl₂(110). The reacting atom is one of the top Pd atoms, chosen for its low coordination. It starts with 4 Cl as neighbours, of which no Cl is terminal.", "notation": "Each energy is that of its equation's right side less the left, so it's negative where energy is released. What isn't in square brackets is a gas.", "series": [{"series": "On chlorides, heavier halides and chlorinated surfaces, a metal atom takes 1 OCH₃ in exchange for the surface's halide", "what_changes": "the surface", "here": "α-PdCl₂(110)"}, {"series": "On α-PdCl₂(110), one Pd atom takes 1 of an anionic ligand in exchange for the surface's halide", "what_changes": "the ligand", "here": "OCH₃"}, {"series": "On α-PdCl₂(110), one Pd atom takes one OCH₃ after another", "what_changes": "their number", "here": 1}], "method": {"slab": "The slab was cut from the crystal, at r²SCAN+rVV10's lattice, as a stoichiometric and nonpolar one whose ending the learned potential PET-MAD chose. Both its sides were relaxed in r²SCAN+rVV10 before its lowest atoms were held. For this record DFT relaxed all but the 20 held atoms of the slab's 72 (Pd₂₄Cl₄₈), in a periodic cell of 13.30 by 13.30 Å at 61° (1.55 nm²) that is 30 Å high.", "dft": "Plane-wave PAW DFT in our DFT code, with a cutoff of 570 eV (around which the plane waves fade out), a 2×2 mesh of k-points shifted from Γ by 0.5 and 0.5 of a step, Gaussian smearing of 0.02 eV and a dipole correction. Each gas is one molecule in a box, at the same cutoff. Structures were converged on r²SCAN+rVV10's own forces, to 0.03 eV/Å unless a doubt says otherwise, by our optimiser, in which a learned potential only chooses the next point. Each energy is then a single point with a search for lower electronic states, magnetic ones included. The values in HSE06-D3(BJ), rev-vdW-DF2 and RPBE are such single points on r²SCAN+rVV10's structures, and not those methods' own minima or saddles. RPBE has no dispersion term, so can put a state that dispersion binds, as it does a large adsorbed molecule, far too high.", "search": "Each changed surface was searched with the potential PET-MAD-S 1.6, learned from r²SCAN without spin, with D3(BJ) added, in 144 to 624 relaxations from random starts, short hot dynamics, ligands placed anew and hops of anions. Only forms in which every ligand is whole and bonded to the reacting atom, and no other metal atom has moved by over 1.6 Å, were counted. Those counts include a deeper search, from new starts and with more moves of anions, for the surface without its Pd atom and 2 Cl. The vacancy was also searched without the limit on moves. Molecules' shapes and spins were searched with the learned potential OrbMol-v2. DFT relaxed the lowest one or few of each, and its own lowest is given. A lower form may exist.", "crystal": "The bulk crystal is PdCl₂ in the space group Pnnm, relaxed in r²SCAN+rVV10, with a 6×2×6 mesh of k-points."}, "known_errors": ["This sort missed our check against the temperatures at which chlorosilanes and TiCl₄ begin to etch fluoride powders, which tests only an order. Over 17 cases, the energy of an atom's whole removal from one flat face in r²SCAN+rVV10 put 28 of 38 like pairs (74%) in the measured order, where the mark was 75% and chance gives 50%. Those cases rest on seven slabs, and no other ligand or sort of surface was tested.", "A search with twice the effort and another seed led DFT to a form of one of the changed surfaces over 0.1 eV lower in 11 of 46 repeated cases (by up to 1.33 eV). Those repeats were made without any deeper search. On halides, slabs with 1.5 to 2.1 times the atoms changed 12 cases' energies by 0.076 eV on average (2.1% of their mean size), and by at most 0.22. VASP, on the same structures and where it found the same total moments, changed 26 cases' energies by 0.035 eV on average (1.3% of their mean size), and by at most 0.18. A finer k-mesh changed 24 cases' energies by 0.007 eV on average (0.2% of their mean size), and by at most 0.08.", "With two or more ligands on the atom, one search alone can miss a far lower form. ", "Molecules and crystals passed our check of the changes between like cases, against measured or tabulated enthalpies, which include the vibrations that these energies lack. r²SCAN+rVV10's mean errors, with their shares of the enthalpies' mean size, were 0.17 eV (5%) for 19 sublimations of halides, 0.10 eV (9%) for 13 gaseous dimers and adducts, 0.31 eV (33%) for 9 gas reactions that each exchange two to four F for Cl (half of it from InF₃ alone) and 0.33 eV (35%) for 4 reactions that form gaseous acetylacetonates. In the first two groups its values mostly lie above the enthalpies. On r²SCAN+rVV10's structures the four shares were 4, 8, 50 and 52% in HSE06-D3(BJ); 11, 10, 39 and 46% in rev-vdW-DF2; 43, 42, 41 and 53% in RPBE; 4, 5, 35 and 24% in ωB97M-V.", "Energies are electronic ones, extrapolated to no smearing, with no zero-point, thermal or entropy terms and no spin–orbit coupling. They hold for this slab and coverage, and the slab's size wasn't varied for this case.", "These are differences between minima. No barrier was calculated, nor any decomposition of the ligands, and each gas is the one written molecule, though some would condense or form larger ones."], "values": [{"quantity": "energy to take up the last ligand from its acid", "definition": "[the starting surface] + CH₃OH → [the surface with 1 OCH₃ on its Pd atom and 1 Cl fewer] + HCl", "eV": {"r²SCAN+rVV10": 0.57, "HSE06-D3(BJ)": 0.77, "rev-vdW-DF2": 0.56, "RPBE": 0.75}, "agreement": "The 3 methods with dispersion agree on the sign, and span 0.21 eV, or 37% of r²SCAN+rVV10's value. RPBE, without dispersion, has the same sign as r²SCAN+rVV10."}, {"quantity": "energy for the atom to leave with its ligands", "definition": "[the surface with 1 OCH₃ on its Pd atom and 1 Cl fewer] → [the surface without its Pd atom and 2 Cl] + PdCl(OCH₃)", "eV": {"r²SCAN+rVV10": 5.17, "HSE06-D3(BJ)": 5.38, "rev-vdW-DF2": 4.5, "RPBE": 2.07}, "agreement": "The 3 methods with dispersion agree on the sign, and span 0.88 eV, or 17% of r²SCAN+rVV10's value. RPBE, without dispersion, has the same sign as r²SCAN+rVV10."}, {"quantity": "energy for the atom to leave as its plain halide", "definition": "[the starting surface] → [the surface without its Pd atom and 2 Cl] + PdCl₂", "eV": {"r²SCAN+rVV10": 5.25, "HSE06-D3(BJ)": 5.58, "rev-vdW-DF2": 4.62, "RPBE": 2.37}, "agreement": "The 3 methods with dispersion agree on the sign, and span 0.96 eV, or 18% of r²SCAN+rVV10's value. RPBE, without dispersion, has the same sign as r²SCAN+rVV10."}, {"quantity": "energy of the whole removal from this site", "definition": "[the starting surface] + CH₃OH → [the surface without its Pd atom and 2 Cl] + PdCl(OCH₃) + HCl", "eV": {"r²SCAN+rVV10": 5.75, "HSE06-D3(BJ)": 6.16, "rev-vdW-DF2": 5.06, "RPBE": 2.82}, "agreement": "The 3 methods with dispersion agree on the sign, and span 1.10 eV, or 19% of r²SCAN+rVV10's value. RPBE, without dispersion, has the same sign as r²SCAN+rVV10."}, {"quantity": "energy of the vacancy's healing", "definition": "[the surface without its Pd atom and 2 Cl] → [the surface without its Pd atom and 2 Cl, with its other metal atoms free to change sites]", "eV": {"r²SCAN+rVV10": -1.26, "HSE06-D3(BJ)": -1.17, "rev-vdW-DF2": -1.23, "RPBE": -1.37}, "agreement": "The 3 methods with dispersion agree on the sign, and span 0.09 eV, or 7% of r²SCAN+rVV10's value. RPBE, without dispersion, has the same sign as r²SCAN+rVV10."}, {"quantity": "energy of the whole removal from the bulk crystal", "definition": "[one Pd atom's share of the bulk crystal] + CH₃OH → PdCl(OCH₃) + HCl", "eV": {"r²SCAN+rVV10": 3.45, "HSE06-D3(BJ)": 3.61, "rev-vdW-DF2": 3.13, "RPBE": 1.92}, "agreement": "The 3 methods with dispersion agree on the sign, and span 0.48 eV, or 14% of r²SCAN+rVV10's value. RPBE, without dispersion, has the same sign as r²SCAN+rVV10."}], "notes": ["For PdCl₂, a form whose total moment is 2 μB smaller lies only 0.21 eV higher in r²SCAN+rVV10. The other methods didn't calculate it.", "The energies of leaving and removal are to the vacancy at the atom's own site. Adding the energy of healing gives them once its neighbours have moved."], "states": {"about": "All of these are r²SCAN+rVV10's, unless a key names another method. An atom's number is its place in the cell, and a bonded neighbour is any atom within about 1.3 times the sum of the covalent radii. Atoms' moments are Hirshfeld's. A slab's gap and edges are those of the whole thin slab at its k-points, surface states and underside included, so they aren't the material's own. Those points omit Γ, so they can overstate even the slab's gap, and serve only to compare states. Where a molecule has no bound empty level, its LUMO is a state of its box. The dipole is the whole cell's, and is positive where its positive end is on top. Numbers differ from state to state. Positions are those of the reacting atom, its ligands and their bonded neighbours, or of the atoms around a vacancy, with the vacuum along +z.", "each": [{"state": "the starting surface", "formula": "Pd₂₄Cl₄₈", "bonded_neighbours_Å": {"Pd15": "Cl58 2.31, Cl59 2.31, Cl60 2.31, Cl69 2.31"}, "bonds_that_tie_it_to_the_surface_Å": {"Pd15": [2.31, 2.31, 2.31, 2.31]}, "bader_charges_e": {"Pd15": 0.69}, "gap_eV": {"r²SCAN+rVV10": 1.17, "HSE06-D3(BJ)": 2.55}, "band_edges_from_the_vacuum_eV": {"r²SCAN+rVV10": {"highest_filled": -6.67, "lowest_empty": -5.5}, "HSE06-D3(BJ)": {"highest_filled": -7.51, "lowest_empty": -4.96}}, "dipole_e_Å": 0.0, "positions_Å": "Pd15 13.48 4.01 14.07; Cl58 12.97 1.76 14.23; Cl59 11.26 4.66 14.22; Cl60 13.98 6.27 14.00; Cl69 15.70 3.36 14.00"}, {"state": "the surface with 1 OCH₃ on its Pd atom and 1 Cl fewer", "formula": "Pd₂₄CH₃OCl₄₇", "other_starts_relaxed_by_dft_lie_higher_by_eV": [0.09, 0.21], "bonded_neighbours_Å": {"Pd15": "O72 2.03, Cl58 2.31, Cl59 2.31, Cl60 2.35"}, "bonds_that_tie_it_to_the_surface_Å": {"Pd15": [2.31, 2.31, 2.35]}, "ligands'_bonds_to_metal_atoms_Å": ["OCH₃: O72–Pd15 2.03, O72–Pd22 2.03"], "rise_from_its_starting_place_Å": -0.01, "bader_charges_e": {"Pd15": 0.75, "O72": -0.95, "sum over the ligands": -0.37}, "gap_eV": {"r²SCAN+rVV10": 1.12, "HSE06-D3(BJ)": 2.53}, "band_edges_from_the_vacuum_eV": {"r²SCAN+rVV10": {"highest_filled": -6.44, "lowest_empty": -5.32}, "HSE06-D3(BJ)": {"highest_filled": -7.3, "lowest_empty": -4.78}}, "dipole_e_Å": 0.16, "positions_Å": "Pd15 13.45 3.90 14.05; Pd22 15.08 1.14 14.06; Cl58 12.85 1.68 14.30; Cl59 11.28 4.67 14.15; Cl60 14.01 6.17 13.93; O72 15.35 3.15 14.03; C73 16.10 3.60 15.15; H74 15.62 3.33 16.10; H75 17.09 3.15 15.10; H76 16.20 4.69 15.09"}, {"state": "CH₃OH", "formula": "CH₄O", "bonded_neighbours_Å": {"H1": "O2 0.96"}, "bader_charges_e": {"H1": 0.56, "O2": -1.11}}, {"state": "HCl", "formula": "HCl", "bonded_neighbours_Å": {"H1": "Cl2 1.28"}, "bader_charges_e": {"H1": 0.29, "Cl2": -0.29}}, {"state": "the surface without its Pd atom and 2 Cl", "formula": "Pd₂₃Cl₄₆", "other_starts_relaxed_by_dft_lie_higher_by_eV": [0.06, 0.14, 0.23, 0.41], "bonded_neighbours_Å": {"Cl57": "Pd16 2.24", "Cl66": "Pd21 2.24", "Pd16": "Cl57 2.24, Cl60 2.31, Cl59 2.38, Cl41 2.42", "Pd21": "Cl66 2.24, Cl65 2.31, Cl62 2.38, Cl40 2.42"}, "gap_eV": {"r²SCAN+rVV10": 0.56, "HSE06-D3(BJ)": 1.68}, "dipole_e_Å": -0.51, "positions_Å": "Pd16 12.09 7.14 13.87; Pd21 15.55 1.28 13.87; Cl57 14.22 6.67 14.40; Cl66 16.16 3.37 14.40"}, {"state": "PdCl(OCH₃)", "formula": "PdCH₃OCl", "other_starts_relaxed_by_dft_lie_higher_by_eV": [0.33], "bonded_neighbours_Å": {"Pd1": "O3 1.88, Cl2 2.21"}, "bader_charges_e": {"Pd1": 0.74, "Cl2": -0.47, "O3": -0.93}, "moments_muB": {"molecule": 2.0, "Pd1": 1.17, "O3": 0.47, "Cl2": 0.27}, "homo_lumo_gap_eV": {"r²SCAN+rVV10": 1.16, "HSE06-D3(BJ)": 2.36}, "positions_Å": "Pd1 8.97 9.32 8.89; Cl2 9.28 10.76 10.54; O3 8.59 8.06 7.56; C4 7.45 7.26 7.40; H5 7.74 6.21 7.38; H6 6.96 7.51 6.45; H7 6.73 7.42 8.22"}, {"state": "PdCl₂", "formula": "PdCl₂", "other_starts_relaxed_by_dft_lie_higher_by_eV": [0.21], "bonded_neighbours_Å": {"Pd1": "Cl2 2.18, Cl3 2.18"}, "bader_charges_e": {"Pd1": 0.68, "Cl3": -0.34}, "moments_muB": {"molecule": 2.0, "Pd1": 1.11, "Cl2": 0.44, "Cl3": 0.44}}, {"state": "the surface without its Pd atom and 2 Cl, with its other metal atoms free to change sites", "formula": "Pd₂₃Cl₄₆", "other_starts_relaxed_by_dft_lie_higher_by_eV": [0.2], "bonded_neighbours_Å": {"Pd7": "Cl54 2.34, Cl42 2.34, Cl66 2.35, Cl57 2.35", "Cl66": "Pd21 2.31, Pd7 2.35", "Cl57": "Pd16 2.31, Pd7 2.35", "Pd21": "Cl66 2.31, Cl40 2.32, Cl62 2.32, Cl65 2.35", "Pd16": "Cl57 2.31, Cl41 2.32, Cl59 2.32, Cl60 2.35"}, "gap_eV": {"r²SCAN+rVV10": 1.15, "HSE06-D3(BJ)": 2.52}, "dipole_e_Å": -0.06}]}, "run_times": ["r²SCAN+rVV10 relaxation in our DFT code, with the learned potential PET-MAD choosing the steps, 11 runs (69 to 76 atoms): 73 to 272 s each on 16 vCPUs (AMD EPYC, Intel Xeon).", "r²SCAN+rVV10 single point in our DFT code, with a search for lower electronic states, 11 runs (69 to 76 atoms): 281 to 790 s each on 16 vCPUs (AMD EPYC, Intel Xeon).", "search for low forms with the learned potential PET-MAD and D3(BJ), 5 runs (69 to 76 atoms): 703 to 2,567 s each on 16 vCPUs (AMD EPYC, Intel Xeon).", "search for low forms with the learned potential PET-MAD and D3(BJ) (72 atoms): 935 s on 32 vCPUs (AMD EPYC).", "rev-vdW-DF2 single point in our DFT code, with a search for lower electronic states, 4 runs (69 to 76 atoms): 170 to 300 s each on 16 vCPUs (AMD EPYC).", "RPBE single point in our DFT code, with a search for lower electronic states, 4 runs (69 to 76 atoms): 154 to 380 s each on 16 vCPUs (AMD EPYC, Intel Xeon 6975P-C).", "HSE06-D3(BJ) single point in our DFT code, with a search for lower electronic states, 2 runs (69 to 72 atoms): 30 to 31 s each on one H200.", "HSE06-D3(BJ) single point in our DFT code, with a search for lower electronic states, 2 runs (69 to 76 atoms): 38 to 82 s each on one H100.", "search for a molecule's low forms with the learned potential OrbMol-v2, 4 runs (2 to 7 atoms): 9 to 26 s each on 8 vCPUs (AMD EPYC, Intel Xeon).", "r²SCAN+rVV10 relaxation of a molecule in our DFT code, with the learned potential OrbMol-v2 choosing the steps, 6 runs (2 to 7 atoms): 13 to 246 s each on 16 vCPUs (AMD EPYC, Intel Xeon).", "r²SCAN+rVV10 single point of a molecule in our DFT code, with a search for lower electronic states, 5 runs (2 to 7 atoms): 37 to 217 s each on 8 vCPUs (AMD EPYC, Intel Xeon).", "rev-vdW-DF2 single point of a molecule in our DFT code, with a search for lower electronic states, 3 runs (2 to 6 atoms): 20 to 48 s each on 8 vCPUs (AMD EPYC).", "RPBE single point of a molecule in our DFT code, with a search for lower electronic states, 3 runs (2 to 6 atoms): 9 to 41 s each on 8 vCPUs (AMD EPYC).", "HSE06-D3(BJ) single point of a molecule in our DFT code, with a search for lower electronic states, 2 runs (2 to 6 atoms): 17 to 24 s each on 8 vCPUs (AMD EPYC).", "ωB97M-V single point of a molecule in our DFT code, with a search for lower electronic states, 2 runs (2 to 6 atoms): 60 to 80 s each on 8 vCPUs (AMD EPYC).", "r²SCAN+rVV10 single point of a molecule in our DFT code, with a search for lower electronic states (7 atoms): 118 s on 16 vCPUs (Intel Xeon).", "rev-vdW-DF2 single point of a molecule in our DFT code, with a search for lower electronic states (7 atoms): 81 s on 16 vCPUs (Intel Xeon).", "RPBE single point of a molecule in our DFT code, with a search for lower electronic states (7 atoms): 32 s on 16 vCPUs (Intel Xeon).", "HSE06-D3(BJ) single point of a molecule in our DFT code, with a search for lower electronic states (7 atoms): 12 s on one H100.", "ωB97M-V single point of a molecule in our DFT code, with a search for lower electronic states (7 atoms): 30 s on one H100.", "HSE06-D3(BJ) single point of a molecule in our DFT code, with a search for lower electronic states (3 atoms): 18 s on one H200.", "ωB97M-V single point of a molecule in our DFT code, with a search for lower electronic states (3 atoms): 37 s on one H200.", "r²SCAN+rVV10 single point of the bulk crystal in our DFT code, with a search for lower electronic states (6 atoms): 10 s on 16 vCPUs (AMD EPYC).", "rev-vdW-DF2 single point of the bulk crystal in our DFT code, with a search for lower electronic states (6 atoms): 7 s on 16 vCPUs (AMD EPYC).", "RPBE single point of the bulk crystal in our DFT code, with a search for lower electronic states (6 atoms): 5 s on 16 vCPUs (AMD EPYC).", "HSE06-D3(BJ) single point of the bulk crystal in our DFT code, with a search for lower electronic states (6 atoms): 12 s on one H200."]}